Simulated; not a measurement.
{"formula": "MnRh4Zn5", "space_group": "C2/m", "property": "magnetic ground state among collinear orders", "method": {"name": "r²SCAN", "program": "dft", "known_error": "On metals of V to Ni other than oxides and halides in our tests, it told rightly whether a magnet has a net moment or is an antiferromagnet in 82 of 96, made strong magnets' net moments 14% too large on average, and gave moments to 13 of 22 that have no magnetic order. Its competing phases and elements may have used any of our builds. Put on one zero, their energies agreed within 0.13 meV per atom in nine of ten, but about one magnetic run in fifty ended in another state."}, "notes": ["The moments are spins alone, and a site's is that within a sphere whose radius is about 0.4 of its atom's shortest bond.", "A label such as Rh1 counts that element's sites, in the structure's order.", "Plain r²SCAN's moments in the antiferromagnetic metals that we tested were about right where the measured ones are large, but 1 to 2 μB too high where those are about 2 μB or less. Plain r²SCAN also gives moments, small or large, to many metals that have no magnetic order."], "caution": "Some of these results are doubtful; see the notes after them.", "values": {"magnetic_order": "antiferromagnetic", "kind_of_order_is_decided_in_this_method": true, "net_moment_μB_per_formula_unit": 0.0, "site_moments_μB": {"Mn": [3.85, -3.85], "Rh1": [0.05, -0.05], "Rh2": [0.18, -0.18]}, "list_of_orders": [{"order": "the ground state's order (spins opposed in none of the Mn–Mn pairs at 4.22 Å, none at 5.18 Å and all at 6.77 Å)", "energy_meV_per_magnetic_atom": -27}, {"order": "spins opposed in none of the Mn–Mn pairs at 4.22 Å, all at 5.18 Å and none at 6.77 Å", "energy_meV_per_magnetic_atom": -21}, {"order": "parallel spins", "energy_meV_per_magnetic_atom": 0}, {"order": "spins opposed in all of the Mn–Mn pairs at 4.22 Å, all at 5.18 Å and half at 6.77 Å", "energy_meV_per_magnetic_atom": 1.4}]}, "structure": {"cell": {"a": 12.869, "b": 4.224, "c": 5.18, "beta": 106.77}, "sites": [["Mn", "2a", 0, 0, 0], ["Rh", "4i", 0.2003, 0, 0.3014], ["Rh", "4i", 0.4041, 0, 0.1276], ["Zn", "2c", 0, 0, 0.5], ["Zn", "4i", 0.2043, 0, 0.8069], ["Zn", "4i", 0.3962, 0, 0.6202]], "relaxed_in": "r²SCAN", "starting_structure": "a calculated one from the Alexandria database"}, "ground_state": {"method": "r²SCAN", "program": "dft", "energy_above_hull_meV_per_atom": 10}, "notes_on_the_results": {"notes": ["By their coarse meshes of k-points, the list's energies can be several meV off.", "Spins are parallel out to 6.68 Å, and opposed in all of the Mn–Mn pairs at 6.77 Å and in all at 7.31 Å. The spins form alternating (100) layers, 6.2 Å apart.", "This is the lowest state found from six collinear starts. The list's distances and energies, per Mn, are from rougher runs with fewer k-points, on the structure relaxed from parallel spins. With the two compared states relaxed and with the full k-points, this state lies 20 meV per Mn below parallel spins. The list leaves out further states, from +10.7 up."]}}